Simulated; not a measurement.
{"formula": "BiSe2", "space_group": "C2/m", "property": "refractive index and optical absorption", "method": {"name": "r²SCAN with spin–orbit coupling, by independent particles, with the shift that would give HSE06's gap without the coupling, and without excitons, local fields or phonons", "program": "dft", "known_error": "In our tests it missed 15 measured gaps of compounds of Tl, Pb or Bi by 0.4 eV on average, mostly too low, and eight refractive indices were 4% too high."}, "notes": ["Each transition is smeared by 0.1 eV, which limits how well an onset is placed.", "Local fields would lower the index and the absorption most for light polarised perpendicular to its layers. In our tests on four layered semiconductors, that index less the one within the layers was 0.2 to 0.6 too high, so a large birefringence may be half the real one, and a small one many times too small or of the wrong sign.", "The remaining notes are on the crystal's structure and ground state.", "Without spin–orbit coupling, the gap in r²SCAN+rVV10 of a compound of Pb, Bi or Po can be far wider than the real one, as it is in PbTe and Bi₂Te₃.", "With spin–orbit coupling a gap in r²SCAN+rVV10 is usually too narrow, so it needn't be nearer the real one than the gap without."], "caution": "Some of these results are doubtful; see the notes after them.", "structure": {"cell": {"a": 15.472, "b": 4.196, "c": 5.863, "beta": 107.83}, "sites": [["Bi", "4i", 0.1324, 0, 0.4329], ["Se", "4i", 0.292, 0, 0.7922], ["Se", "4i", 0.4396, 0, 0.3109]], "relaxed_in": "r²SCAN+rVV10", "starting_structure": "a calculated one from the Alexandria database"}, "values": {"refractive_index_at_long_wavelengths": 3.66, "electronic_permittivity": 13.4, "refractive_index_at_589_nm": 4.33, "refractive_index_at_589_nm_by_polarisation": {"at 33° from c": 4.22, "at 51° from a": 4.28, "along b": 4.52}, "birefringence_at_long_wavelengths": 0.522, "birefringence_at_589_nm": 0.296, "abbe_number": null, "onset_of_direct_absorption_at_1_per_μm_eV": 1.21, "onset_above_band_gap_eV": 0.18, "onset_of_direct_absorption_at_10_per_μm_eV": 1.57, "direct_absorption_at_589_nm_per_μm": 23, "efficiency_of_an_ideal_solar_cell_0.5_μm_thick_by_direct_absorption_percent": 26.4}, "ground_state": {"method": "r²SCAN+rVV10", "program": "dft", "energy_above_hull_meV_per_atom": 62, "magnetic_order": "none"}, "notes_on_the_results": {"notes": ["Every transition is moved up by 0.36 eV, which without the coupling would make the least direct gap 1.61 eV, as in HSE06. The coupling narrows r²SCAN's least direct gap by 0.44 eV, to 0.81 eV, which the shift makes 1.17 eV. It narrows r²SCAN's band gap by 0.38 eV, and the same change turns the 1.41 eV in HSE06 into 1.03 eV.", "Some polarisation reaches 1 per μm at 1.17 eV, and at 1.46 eV all of them do, a spread of 0.29 eV. The first polarisation lies along b and the last perpendicular to the ab plane, 90° apart.", "Up to 8 eV, the mean ε₂, smoothed by 0.1 eV, has a peak of 17 at 2.8 eV.", "Light of 589 nm lies above the direct gap, so the index there is the real part of a complex one, which we haven't tested and which can change fast with the wavelength. The mean index rises by 0.4056 from 656 to 486 nm, for an Abbe number of 8.2, which doesn't count, since the crystal absorbs at or near those wavelengths.", "Sunlight (AM1.5G) offers 46.8 mA/cm² above the band gap of 1.03 eV, of which a film 500 nm thick on a mirror, with no reflection at its front, absorbs 39.3 by direct transitions. With only the radiative loss of a perfect absorber with that gap, a film's efficiency would be 26.4%.", "Without the coupling, by the same functional and shift, absorption would reach 1 per μm at 1.72 eV, which is 0.31 eV above its band gap of 1.41 eV; the spread between polarisations would be 0.33 eV; at 589 nm the absorption would be 11 per μm and the index 4.51; a film's efficiency would be 22.7%.", "The remaining notes are on the crystal's structure and ground state.", "The crystal's relaxation began in space group P-1 with 6 atoms in the primitive cell, and ended within 0.03 Å of the higher symmetry of space group C2/m.", "Another structure of this formula, one from the Materials Project in space group C2/m too but with its atoms arranged differently, lies 47 meV per atom below the crystal."]}, "run_times": {"this_property": ["r²SCAN single point, 2 runs (6 atoms): 9 s (60 k-points) and 21 s (240 k-points) on 4 vCPUs (AMD EPYC).", "r²SCAN single point with band energies (6 atoms, 60 k-points, bands at 199 k-points): 7 s on 16 vCPUs (AMD EPYC).", "r²SCAN single point with band energies (6 atoms, 60 k-points, bands at 29 k-points): 12 s on 4 vCPUs (AMD EPYC).", "HSE06 single point with band energies (6 atoms, 84 k-points, bands at 10 k-points): 19 s on 16 vCPUs (AMD EPYC).", "r²SCAN+SOC single point with band energies (6 atoms, 60 k-points, with a search for the band edges over many further k-points): 10 s on 16 vCPUs (AMD EPYC).", "r²SCAN+SOC single point with independent-particle optics (6 atoms, 160 k-points, 1,280-point k-mesh for the optics, 160 bands): 5.1 min on 16 vCPUs (AMD EPYC).", "r²SCAN single point with independent-particle optics (6 atoms, 160 k-points, 1,280-point k-mesh for the optics, 80 bands): 40 s on 16 vCPUs (AMD EPYC).", "r²SCAN single point with independent-particle optics (6 atoms, 120 k-points, 60-point k-mesh for the optics, 80 bands, k·p interpolation between the k-points): 36 s on 4 vCPUs (AMD EPYC).", "Together these used 1.8 vCPU-hours."]}}